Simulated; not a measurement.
{"material": "amorphous Ga₂O₃", "defect": "interstitial Cu", "method": "These results are calculated by density functional theory, in the hybrid HSE06 unless a key names another functional. The film is modelled by 6 periodic cells, with no surface, which were chosen from 8 for a low energy and a wide gap. First the learned potential PET-MAD-S 1.6 quenched them from the melt at about 50 K/ps, with springs to keep hot anions from pairing. r²SCAN then aged each by keeping whichever of over 100 local disturbances lowered it, and r²SCAN+rVV10 relaxed it to zero stress. Plain r²SCAN then relaxed its atoms once more. Each site is a random hollow of a cell. The film only relaxes about the defect, and isn't melted or annealed with it, so an impurity that was there during growth may be bonded otherwise. The search can move the defect by a bond or more, and to another place at each charge. Our plane-wave PAW DFT code relaxed each charge at fixed volume and spin, first in r²SCAN (500 eV) from distorted starts and from the neighbouring charges' structures, and then in HSE06 (450 eV) from the best of those, at the k-point (¼, ¼, ¼), with Γ too for the band edges. Spin–orbit coupling and zero-point motion are left out. Charged cells have Kumagai and Oba's correction, and vertical levels that of Gake et al., both in our own code, with the film's dielectric constants from perturbation theory in r²SCAN, at Γ in one to three of its cells. A carrier that is trapped away from the defect gets a point charge of its own, even in a neutral cell. Where such a neutral has one pair and no spin, the defect's point charge is shifted by the dipole of the ions' moves. With a distant carrier the correction is rough, and can be off by more than the error stated below.", "known_error": "In our tests, mostly on vacancies, H and main-group guests in oxides and nitrides, a site's thermodynamic level in HSE06 moved by 0.05 eV in VASP at the same structures (root mean square), by 0.2 in a cell four times as large, and by 0.2 with 60% more starts, which moved a mean of six sites by 0.1. Most hardly moved, and a few by 1 eV or more. Those starts moved HSE06's vertical levels by 0.4 eV, and formation energies in both HSE06 and r²SCAN by 0.2, apart from two sites in Si₃N₄. Where we compared them, HSE06's gaps of such cells lay from about 1.5 eV under measured ones (SiO₂ and AlN) to about 1 over (Nb₂O₅), so whether a level near an edge is in a real film's gap isn't settled.", "check_against_measurements": "In HSE06, eleven vertical levels in amorphous oxides were 0.9 eV from measured absorption, photoemission and detrapping energies (root mean square), which misses our bar of 0.6, though an absorption also has the attraction that these leave out. The error in a change was 1.2 eV, against 2.1 for predicting none. HSE06's thermodynamic levels in two silicate glasses failed against redox potentials in melts: under 80% of pairs were in order, and changes were worse than predicting none. A melt compensates each charge and these cells don't, and the errors follow the defect's charge, by about 1 eV for each unit.", "definitions": "A level is the Fermi level at which two relaxed charges are equal in energy, whatever barrier lies between them. A vertical level keeps the atoms of its first charge, and has no attraction between electron and hole. Each method's edges are its own highest filled and lowest empty levels of the same cell with nothing added. They can be tail states, and they and the film's own traps can lie on the miscoordinated atoms that a fast quench leaves. U is the level at which a charge gains an electron less that at which it loses one. It is given only at sites where every carrier is on or beside the defect, and the spin on the Cu changes in both steps with no bond between anions made or broken, so its mean needn't be the difference of the mean levels. A carrier counts as spread if under about half of it lies in a sphere of 15 atoms' volume. So small a cell can't hold a shallow, hydrogen-like state. A state with no unpaired electron is spin-restricted. Each method has its own state of each charge, which is the lowest that it found before any correction, except that one with a spread carrier has to be 0.7 eV lower to count, and one with a carrier trapped elsewhere 0.5 eV. Charges that weren't tried can be lower, as the film itself can trap further carriers. A bond is any contact within 0.45 Å of the covalent radii's sum that no third atom bridges at over 80°. But two cations, or two anions, that have two N or O neighbours in common count as bonded only if they share a filled orbital near the gap. Formation energies have the Fermi level at the method's own valence edge, and exchange atoms with fcc Cu. They leave out what the glass itself gained, where undoing the defect shows a gain. If the Cu held all the change, its formal valence would be the charge. An atom's spin or share is that in its Voronoi cell. Where a state lists contacts between the film's cations, two that have an N or O neighbour in common appear only if they share a filled orbital near the gap. A real bond can be missing from that list.", "charges_tried": ["+3", "+2", "+1", "0", "−1"], "site": "3 of 6", "place_angstrom": [8.38, 6.34, 9.07], "the_host_cells_atoms_by_number_of_bonds_in_r2scan": {"Ga": {"4": 22, "5": 18, "6": 2}, "O": {"2": 3, "3": 56, "4": 4}}, "structure_before_relaxing_made_from_the_r2scan_host": {"lattice_angstrom": [[10.806, -0.07, -0.035], [-0.07, 10.583, -0.112], [-0.035, -0.112, 10.745]], "positions_angstrom": {"Ga1": [9.25, 9.66, 7.67], "Ga2": [9.23, 6.94, 7.1], "Ga3": [9.33, 4.71, 9.43], "Ga4": [7.07, 9.95, 10.01], "Ga5": [5.19, 6.93, 9.35], "Ga6": [2.98, 9.05, 2.95], "Ga7": [3.52, 6.32, 3.69], "Ga8": [4.7, 2.98, 5.58], "Ga9": [5.3, 7.41, 1.64], "Ga10": [4.58, 8.32, 5.96], "Ga11": [6.98, 2.64, 0.25], "Ga12": [6.96, 1.22, 7.16], "Ga13": [1.47, 4.55, 2.58], "Ga14": [0.19, 9.32, 2.29], "Ga15": [6.44, 6.15, 4.71], "Ga16": [2.56, 6.43, 0.53], "Ga17": [10.35, 1.29, 6.19], "Ga18": [8.07, 5.56, 0.99], "Ga19": [10.37, 1.89, 3.12], "Ga20": [6.03, 4.12, 8.46], "Ga21": [1.74, 10.31, -0.12], "Ga22": [2.32, 7.9, 8.3], "Ga23": [1.24, 3.4, 8.19], "Ga24": [3.61, 5.46, 6.91], "Ga25": [7.68, 8.98, 5.11], "Ga26": [8.5, 3.92, 6.48], "Ga27": [1.06, 5.81, 5.72], "Ga28": [9.66, 6.29, 3.71], "Ga29": [7.96, 0.65, 2.39], "Ga30": [4.7, 3.48, 2.39], "Ga31": [4.65, 10.1, 8.8], "Ga32": [5.39, 0.29, 4.36], "Ga33": [8.11, 8.37, 2.28], "Ga34": [7.47, 3.68, 3.42], "Ga35": [2.36, 1.11, 4.75], "Ga36": [1.15, 9.05, 5.66], "Ga37": [2.24, 0.47, 7.78], "Ga38": [9.81, 0.41, 0.25], "Ga39": [1.0, 3.13, 0.18], "Ga40": [4.85, 0.37, 1.41], "Ga41": [10.54, 7.56, 10.1], "Ga42": [3.93, 2.06, 10.05], "O43": [7.3, 3.02, 7.6], "O44": [4.03, 2.16, 1.29], "O45": [7.8, 7.31, 4.15], "O46": [8.97, 5.25, 7.72], "O47": [2.43, 10.4, 5.97], "O48": [5.88, 9.41, 5.22], "O49": [7.6, 4.71, 5.08], "O50": [1.52, 7.55, 6.65], "O51": [6.42, -0.01, 8.35], "O52": [4.71, 4.01, 7.12], "O53": [0.65, 1.14, 10.65], "O54": [0.64, 2.98, 2.08], "O55": [6.47, 5.82, 8.82], "O56": [2.88, 5.59, 5.24], "O57": [3.67, 0.01, 10.57], "O58": [6.49, 3.72, 1.75], "O59": [2.41, 3.07, 9.69], "O60": [0.94, 1.73, 7.51], "O61": [1.57, 7.26, 9.98], "O62": [0.52, 1.32, 4.57], "O63": [8.13, 8.39, 6.76], "O64": [10.63, 9.95, 6.46], "O65": [3.3, 4.61, 2.74], "O66": [6.13, 0.89, 2.8], "O67": [9.85, 7.72, 2.46], "O68": [3.65, 0.28, 3.68], "O69": [5.66, 8.67, 9.78], "O70": [8.1, 9.8, 3.56], "O71": [9.49, 6.14, 10.61], "O72": [8.54, 1.73, 0.84], "O73": [4.73, 9.13, 1.98], "O74": [5.32, 6.62, 6.1], "O75": [4.41, 6.54, 0.26], "O76": [7.93, 4.1, 10.45], "O77": [6.15, 0.88, 0.12], "O78": [3.61, 6.48, 8.43], "O79": [10.01, 7.96, 8.4], "O80": [10.68, 3.52, 9.43], "O81": [7.88, 9.71, 0.99], "O82": [1.64, 4.89, 7.27], "O83": [8.57, 0.55, 6.6], "O84": [5.33, 6.34, 3.2], "O85": [2.98, 2.71, 5.21], "O86": [10.66, 9.24, 0.26], "O87": [1.43, 5.0, 0.78], "O88": [1.9, 9.82, 1.63], "O89": [10.09, 0.29, 2.22], "O90": [3.86, 1.15, 8.33], "O91": [1.13, 9.03, 3.87], "O92": [0.55, 5.44, 3.86], "O93": [7.11, 7.12, 1.27], "O94": [5.56, 3.56, 4.05], "O95": [5.72, 1.45, 5.79], "O96": [3.53, 8.1, 4.49], "O97": [8.68, 5.05, 2.66], "O98": [2.68, 7.2, 2.23], "O99": [8.57, 2.17, 3.53], "O100": [9.99, 3.09, 6.06], "O101": [3.92, 8.87, 7.59], "O102": [8.78, 10.36, 9.31], "O103": [1.69, 9.66, 8.81], "O104": [5.48, 3.07, 9.85], "O105": [10.1, 6.5, 5.55], "Cu106": [8.38, 6.34, 9.07]}}, "gap_in_hse06_ev": 3.79, "gap_in_r2scan_ev": 2.62, "levels": [{"charges": "+3/+2", "above_valence_edge_in_hse06_ev": null, "below_conduction_edge_in_hse06_ev": null, "above_valence_edge_in_r2scan_ev": -0.37, "notes_on_hse06": ["Here there is no value, as our model of point charges can't reliably place the carriers of charge +3."]}, {"charges": "+2/+1", "above_valence_edge_in_hse06_ev": 2.01, "below_conduction_edge_in_hse06_ev": 1.78, "above_valence_edge_in_r2scan_ev": 1.18}, {"charges": "+1/0", "above_valence_edge_in_hse06_ev": null, "below_conduction_edge_in_hse06_ev": null, "notes_on_hse06": ["Here there is no value, as a carrier is spread over the cell at charge 0."]}, {"charges": "0/−1", "above_valence_edge_in_hse06_ev": null, "below_conduction_edge_in_hse06_ev": null, "notes_on_hse06": ["Here there is no value, as a carrier is spread over the cell at charge 0."]}, {"charges": "+1/−1", "above_valence_edge_in_hse06_ev": 4.41, "below_conduction_edge_in_hse06_ev": -0.62, "above_valence_edge_in_r2scan_ev": 3.5, "notes_on_hse06": ["Here it lies above the conduction edge, so charge −1 is at best metastable."]}], "vertical_levels": [{"from_charge": "+2", "to_charge": "+1", "above_valence_edge_in_hse06_ev": 3.19, "below_conduction_edge_in_hse06_ev": 0.6}, {"from_charge": "+1", "to_charge": "+2", "above_valence_edge_in_hse06_ev": 0.92, "below_conduction_edge_in_hse06_ev": 2.87}, {"from_charge": "−1", "to_charge": "0", "above_valence_edge_in_hse06_ev": 2.72, "below_conduction_edge_in_hse06_ev": 1.07}], "states_in_hse06": [{"charge": "+3", "unpaired_electrons": 2, "carriers": "some trapped elsewhere in the film", "lowest_of_the_charges_tried_at_fermi_levels": "unknown, as one charge has no reliable energy", "formation_energy_in_r2scan_ev": -2.19, "bonds_of_the_added_Cu": "O at 1.85, O at 1.87, O at 2.09, O at 2.26 Å", "atoms_with_most_spin": [{"atom": "Cu106", "spin": 0.77}, {"atom": "O72", "spin": 0.65, "from_the_added_atom_angstrom": 6.5, "bonds": "Ga at 1.94, Ga at 2.06, Ga at 2.13 Å"}, {"atom": "O77", "spin": 0.33, "from_the_added_atom_angstrom": 5.7, "bonds": "Ga at 1.92, Ga at 1.96, Ga at 1.96 Å"}], "other_minima": [{"uncorrected_energy_over_this_in_hse06_ev": 0.9, "unpaired_electrons": 0, "carriers": "on or beside the defect"}, {"uncorrected_energy_over_this_in_hse06_ev": 1.12, "unpaired_electrons": 0, "carriers": "on or beside the defect"}], "unpaired_electrons_tried_in_either_method": [0, 2], "starts": {"HSE06": 3, "r²SCAN": 22}, "largest_force_ev_per_angstrom": 0.043, "relaxed_positions_of_atoms_that_moved_over_0.15_angstrom": {"Ga1": [9.47, 9.2, 7.76], "Ga2": [10.69, 6.36, 7.04], "Ga8": [4.53, 3.07, 5.6], "Ga10": [4.67, 8.56, 5.89], "Ga11": [6.86, 2.79, 0.25], "Ga13": [1.47, 4.53, 2.41], "Ga15": [6.59, 6.33, 4.6], "Ga17": [10.16, 1.24, 6.12], "Ga20": [6.1, 4.01, 8.37], "Ga23": [1.0, 3.34, 8.23], "Ga24": [4.17, 5.81, 6.82], "Ga25": [7.82, 9.34, 5.23], "Ga26": [8.65, 4.23, 6.3], "Ga27": [1.55, 4.41, 5.43], "Ga28": [9.8, 6.2, 3.75], "Ga32": [5.36, 0.51, 4.37], "Ga33": [8.21, 8.37, 2.4], "Ga38": [9.85, 0.17, 0.2], "Ga39": [0.9, 3.01, 0.14], "Ga41": [10.67, 7.4, 10.17], "O43": [7.44, 3.09, 7.5], "O45": [7.84, 7.53, 4.16], "O46": [8.94, 5.39, 7.78], "O48": [5.94, 9.59, 5.14], "O49": [7.33, 4.67, 5.04], "O51": [6.44, 0.2, 8.39], "O55": [6.37, 5.82, 8.67], "O56": [3.13, 5.48, 5.37], "O59": [2.26, 3.07, 9.63], "O60": [0.78, 1.71, 7.47], "O64": [10.49, 9.89, 6.41], "O67": [9.96, 7.65, 2.53], "O69": [5.76, 8.68, 9.62], "O70": [8.26, 9.87, 3.54], "O72": [8.37, 1.64, 0.65], "O74": [5.62, 6.88, 6.16], "O76": [7.81, 4.21, 10.5], "O77": [6.32, 0.91, 0.17], "O79": [10.21, 7.6, 8.39], "O80": [10.5, 3.44, 9.5], "O82": [1.06, 4.85, 7.18], "O83": [8.37, 0.54, 6.18], "O85": [2.66, 2.84, 5.33], "O86": [10.73, 9.1, 0.29], "O92": [0.7, 5.15, 3.93], "O94": [5.4, 3.26, 4.01], "O95": [5.45, 1.5, 5.94], "O99": [8.53, 2.19, 3.31], "O100": [9.96, 3.08, 5.91], "O102": [8.88, 10.14, 9.23], "O105": [9.72, 6.03, 5.55], "Cu106": [7.44, 6.82, 7.51]}}, {"charge": "+2", "unpaired_electrons": 1, "carriers": "on or beside the defect", "lowest_of_the_charges_tried_at_fermi_levels": "unknown, as one charge has no reliable energy", "formation_energy_in_r2scan_ev": -2.57, "correction_included_in_hse06_ev": 0.99, "bonds_of_the_added_Cu": "O at 1.85, O at 1.87, O at 2.12, O at 2.25 Å", "atoms_with_most_spin": [{"atom": "Cu106", "spin": 0.77}], "unpaired_electrons_tried_in_either_method": [1], "starts": {"HSE06": 3, "r²SCAN": 19}, "largest_force_ev_per_angstrom": 0.016, "relaxed_positions_of_atoms_that_moved_over_0.15_angstrom": {"Ga1": [9.47, 9.23, 7.79], "Ga2": [10.68, 6.37, 7.06], "Ga8": [4.55, 3.09, 5.59], "Ga10": [4.66, 8.59, 5.93], "Ga15": [6.6, 6.33, 4.62], "Ga17": [10.18, 1.26, 6.14], "Ga20": [6.16, 4.03, 8.4], "Ga23": [1.01, 3.37, 8.24], "Ga24": [4.21, 5.81, 6.85], "Ga25": [7.83, 9.41, 5.24], "Ga26": [8.67, 4.24, 6.31], "Ga27": [1.56, 4.43, 5.45], "Ga30": [4.64, 3.37, 2.31], "Ga32": [5.37, 0.5, 4.33], "Ga37": [2.14, 0.52, 7.88], "Ga40": [4.85, 0.27, 1.29], "Ga41": [10.63, 7.45, 10.2], "Ga42": [3.87, 2.28, 9.98], "O43": [7.46, 3.08, 7.49], "O44": [3.96, 2.1, 1.12], "O45": [7.91, 7.45, 4.13], "O46": [8.94, 5.4, 7.8], "O48": [5.95, 9.59, 5.14], "O49": [7.33, 4.66, 5.05], "O50": [1.4, 7.58, 6.75], "O55": [6.38, 5.84, 8.67], "O56": [3.17, 5.46, 5.39], "O57": [3.72, -0.4, 10.57], "O59": [2.29, 3.17, 9.62], "O68": [3.58, 0.39, 3.78], "O69": [5.85, 8.64, 9.6], "O74": [5.64, 6.9, 6.18], "O76": [7.81, 4.18, 10.48], "O79": [10.18, 7.61, 8.41], "O80": [10.52, 3.46, 9.51], "O82": [1.08, 4.88, 7.2], "O83": [8.37, 0.58, 6.17], "O85": [2.68, 2.85, 5.36], "O90": [3.75, 1.17, 8.49], "O92": [0.72, 5.16, 3.98], "O94": [5.4, 3.26, 3.99], "O95": [5.45, 1.5, 5.91], "O102": [8.89, 10.2, 9.24], "O105": [9.73, 6.0, 5.56], "Cu106": [7.44, 6.87, 7.53]}}, {"charge": "+1", "unpaired_electrons": 0, "carriers": "on or beside the defect", "lowest_of_the_charges_tried_at_fermi_levels": "unknown, as one charge has no reliable energy", "formation_energy_in_r2scan_ev": -1.39, "correction_included_in_hse06_ev": 0.3, "bonds_of_the_added_Cu": "O at 1.85, O at 1.89 Å", "unpaired_electrons_tried_in_either_method": [0, 2], "starts": {"HSE06": 1, "r²SCAN": 16}, "largest_force_ev_per_angstrom": 0.015, "relaxed_positions_of_atoms_that_moved_over_0.15_angstrom": {"Ga1": [9.46, 9.25, 7.81], "Ga2": [10.67, 6.35, 7.13], "Ga8": [4.48, 3.11, 5.58], "Ga10": [4.64, 8.57, 5.91], "Ga12": [6.92, 1.4, 7.07], "Ga15": [6.56, 6.31, 4.66], "Ga20": [6.17, 4.1, 8.35], "Ga23": [1.07, 3.4, 8.31], "Ga24": [4.04, 5.79, 6.81], "Ga25": [7.81, 9.56, 5.29], "Ga26": [8.75, 4.3, 6.29], "Ga27": [1.34, 4.33, 5.46], "Ga32": [5.34, 0.52, 4.35], "Ga37": [2.12, 0.54, 7.87], "Ga41": [10.61, 7.46, 10.21], "Ga42": [3.93, 2.25, 9.98], "O43": [7.47, 3.15, 7.47], "O44": [3.97, 2.11, 1.13], "O46": [9.25, 5.21, 7.85], "O47": [2.32, 10.47, 6.06], "O48": [5.92, 9.62, 5.15], "O49": [7.36, 4.65, 5.05], "O50": [1.37, 7.59, 6.77], "O51": [6.44, 0.17, 8.32], "O56": [3.02, 5.41, 5.35], "O57": [3.71, -0.33, 10.57], "O63": [8.14, 8.55, 6.75], "O68": [3.57, 0.38, 3.77], "O69": [5.78, 8.69, 9.65], "O71": [9.56, 6.06, 10.73], "O74": [5.43, 6.84, 6.07], "O79": [10.17, 7.65, 8.43], "O80": [10.58, 3.38, 9.6], "O82": [1.16, 4.89, 7.24], "O83": [8.38, 0.73, 6.15], "O85": [2.62, 2.83, 5.34], "O90": [3.75, 1.17, 8.46], "O92": [0.63, 5.15, 3.94], "O94": [5.37, 3.28, 4.0], "O95": [5.42, 1.54, 5.92], "O100": [10.14, 3.19, 5.84], "O102": [8.87, 10.21, 9.26], "O105": [9.74, 6.01, 5.59], "Cu106": [7.36, 7.11, 7.62]}}, {"charge": "0", "unpaired_electrons": 1, "carriers": "some spread over the cell", "lowest_of_the_charges_tried_at_fermi_levels": "unknown, as one charge has no reliable energy", "bonds_of_the_added_Cu": "O at 1.86, O at 1.89 Å", "atoms_with_most_spin": [{"atom": "Ga27", "spin": 0.04, "from_the_added_atom_angstrom": 6.0, "bonds": "O at 1.89, O at 1.89, O at 1.99, O at 2.02, O at 2.25 Å"}], "other_minima": [{"uncorrected_energy_over_this_in_hse06_ev": 0.81, "unpaired_electrons": 1, "carriers": "on or beside the defect"}], "unpaired_electrons_tried_in_either_method": [1], "starts": {"HSE06": 3, "r²SCAN": 20}, "largest_force_ev_per_angstrom": 0.021, "relaxed_positions_of_atoms_that_moved_over_0.15_angstrom": {"Ga1": [9.46, 9.25, 7.81], "Ga2": [10.67, 6.35, 7.14], "Ga8": [4.47, 3.11, 5.58], "Ga10": [4.64, 8.56, 5.91], "Ga12": [6.92, 1.39, 7.07], "Ga15": [6.57, 6.31, 4.67], "Ga20": [6.18, 4.1, 8.35], "Ga23": [1.08, 3.41, 8.31], "Ga24": [4.03, 5.78, 6.81], "Ga25": [7.82, 9.55, 5.28], "Ga26": [8.76, 4.31, 6.29], "Ga27": [1.31, 4.32, 5.46], "Ga32": [5.35, 0.52, 4.34], "Ga37": [2.13, 0.54, 7.87], "Ga40": [4.85, 0.27, 1.31], "Ga41": [10.62, 7.46, 10.21], "Ga42": [3.94, 2.25, 9.97], "O43": [7.49, 3.14, 7.47], "O44": [3.97, 2.1, 1.12], "O46": [9.25, 5.21, 7.85], "O48": [5.92, 9.61, 5.14], "O49": [7.35, 4.64, 5.05], "O50": [1.37, 7.59, 6.77], "O51": [6.45, 0.17, 8.32], "O56": [3.01, 5.41, 5.35], "O57": [3.71, -0.35, 10.57], "O63": [8.14, 8.55, 6.76], "O69": [5.79, 8.69, 9.65], "O71": [9.56, 6.06, 10.74], "O74": [5.43, 6.84, 6.08], "O79": [10.17, 7.65, 8.44], "O80": [10.59, 3.37, 9.6], "O82": [1.16, 4.9, 7.25], "O83": [8.38, 0.73, 6.14], "O85": [2.62, 2.83, 5.33], "O90": [3.76, 1.17, 8.46], "O92": [0.62, 5.2, 3.93], "O94": [5.37, 3.27, 3.99], "O95": [5.42, 1.53, 5.92], "O100": [10.16, 3.2, 5.83], "O102": [8.88, 10.23, 9.26], "O105": [9.73, 6.02, 5.6], "Cu106": [7.37, 7.11, 7.63]}}, {"charge": "−1", "unpaired_electrons": 0, "carriers": "on or beside the defect", "lowest_of_the_charges_tried_at_fermi_levels": "unknown, as one charge has no reliable energy", "formation_energy_in_r2scan_ev": 5.61, "correction_included_in_hse06_ev": -0.05, "bonds_of_the_added_Cu": "O at 2.03, Ga at 2.35, Ga at 2.86 Å", "other_minima": [{"uncorrected_energy_over_this_in_hse06_ev": -0.28, "unpaired_electrons": 0, "carriers": "some spread over the cell"}], "unpaired_electrons_tried_in_either_method": [0], "starts": {"HSE06": 2, "r²SCAN": 19}, "largest_force_ev_per_angstrom": 0.016, "relaxed_positions_of_atoms_that_moved_over_0.15_angstrom": {"Ga1": [9.35, 9.49, 7.91], "Ga4": [7.23, 9.65, 9.93], "Ga5": [4.95, 6.92, 9.4], "Ga15": [6.57, 6.29, 4.68], "Ga18": [7.94, 5.42, 1.01], "Ga24": [3.43, 5.31, 6.99], "Ga25": [7.83, 9.51, 5.3], "O45": [7.97, 7.27, 4.02], "O51": [6.42, -0.13, 8.26], "O55": [6.31, 5.83, 8.91], "O69": [5.21, 8.65, 9.91], "O74": [5.51, 6.69, 6.08], "O77": [6.25, 0.73, 0.01], "O79": [10.2, 7.83, 8.35], "O83": [8.39, 0.58, 6.29], "O100": [9.97, 3.05, 6.32], "O102": [8.91, 10.71, 9.19], "Cu106": [7.54, 7.4, 9.28]}}]}